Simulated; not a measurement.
{"formula": "SmCuSn", "space_group": "P6_3mc", "property": "electric field gradients and quadrupole couplings", "method": {"name": "r²SCAN", "program": "our DFT code", "known_error": "In our tests on 74 crystals, 83 quadrupole couplings of various elements lay typically 10% from the measured ones, and within 25% four times in five, though small ones can be far off."}, "notes": ["The gradients are for atoms at rest. Vzz is the tensor's principal value of largest size. A coupling is the size of eQVzz/h, for the isotope's tabulated quadrupole moment Q (Stone, IAEA, INDC(NDS)-0833, 2021).", "Spin–orbit coupling is left out, which can move the gradients at and beside Sn. In our tests it moved some heavy elements' by next to nothing, and Bi's in Bi₂Se₃ by over half.", "In our tests on five metals of lanthanides with 4f in the core, each relaxed in both codes, our DFT code's and VASP's gradients at atoms other than the lanthanide and Pt differed by up to a quarter, and small ones and their asymmetries by more.", "Any hyperfine field from the 4f moments of Sm is left out.", "The remaining notes are on the crystal's structure and ground state.", "Sm is calculated as trivalent, with its 4f electrons held in the core, so their moment and levels are left out. Its PAW file is pslibrary's, regenerated with an added f projector that was set by agreement with VASP.", "The ground state's values with spin–orbit coupling are our DFT code's without it, plus the changes that VASP finds in r²SCAN, since our DFT code can't add it with our PAW files that hold 4f electrons in the core."], "caution": "Some of these results are doubtful; see the notes after them.", "structure": {"cell": {"a": 4.553, "c": 7.491}, "sites": [["Sm", "2a", 0, 0, 0], ["Cu", "2b", "1/3", "2/3", 0.1835], ["Sn", "2b", "1/3", "2/3", 0.7686]], "relaxed_in": "r²SCAN", "starting_structure": "a calculated one from the Materials Project"}, "values": {"sites": {"Sm": {"Vzz_1e21_V_per_m2": null}, "Cu": {"Vzz_1e21_V_per_m2": 1.14, "asymmetry": 0.0, "Vzz_axis": "along c", "isotope": "63Cu", "quadrupole_coupling_size_MHz": 6.06, "highest_NQR_line_MHz": 3.03}, "Sn": {"Vzz_1e21_V_per_m2": 7.71, "asymmetry": 0.0}}}, "ground_state": {"method": "r²SCAN", "program": "our DFT code", "energy_above_hull_meV_per_atom": 12, "magnetic_order_without_4f_moments": "none"}, "notes_on_the_results": {"notes": ["In 10²¹ V/m², Vzz comes out as −2.79 (asymmetry 0.00) at Sm. That isn't given as a value, since the 4f electrons are frozen as a round shell, which leaves out their own gradient.", "By Löwdin's projections, Cu's d orbitals hold 9.72 electrons, and dxy + dx²−y² − (dxz + dyz)/2 − dz² is −0.05, with z along the axis of Vzz. These counts move charge from anions to cations, so they compare only between sites with like neighbours, and to about 0.03 electron. A positive imbalance makes Vzz more positive, but uneven p orbitals, which aren't counted, often outweigh it.", "At Sn, a coarser mesh of k-points may change the gradient by up to a quarter, or by 0.04 × 10²¹ V/m² where it is small.", "The remaining notes are on the crystal's structure and ground state.", "The crystal lies 12 meV per atom above another structure of this formula, one built by analogy with a form of SmAuSn, in space group F-43m."]}, "run_times": {"this_property": ["Our DFT code, r²SCAN single point with electric field gradients, 2 runs (6 atoms): 31 s (1,764 k-points) and 49 s (3,564 k-points) on 4 vCPUs (AMD EPYC).", "Our DFT code, r²SCAN single point (6 atoms, 847 k-points): 25 s on 4 vCPUs (AMD EPYC).", "Together these used 7.0 vCPU-minutes."]}}